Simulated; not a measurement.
{"formula": "LuNi2B2C", "space_group": "I4/mmm", "property": "sound speeds, the Debye temperature, and rough estimates of the thermal conductivity", "method": {"name": "Christoffel's equation for sound, starting from the crystal as relaxed in vdW-DF2", "program": "VASP 6.6.1", "run_in": "vdW-DF2", "by_quantity": ["Debye temperature, longitudinal speed of sound, transverse speed of sound: vdW-DF2, from the elastic constants"], "in_general": "The elastic constants, from strained cells in the ground state's own method, give the speeds and the Debye temperature. Cahill's model gives the conductivity of a glass, and Slack's formula a rough one for the crystal, with no scattering calculated and the anharmonicity guessed from Poisson's ratio. In our test on 51 measured crystals, with r²SCAN's elastic constants, Slack's was typically off by a factor of 2.6, either way. The ground state's own program gives the stresses. Our own scripts fit the elastic constants to them, and apply the published formulas."}, "structure": {"cell": {"a": 3.551, "c": 10.676}, "sites": [["Lu", "2a", 0, 0, 0], ["Ni", "4d", 0, 0.5, 0.25], ["B", "4e", 0, 0, 0.3612], ["C", "2b", 0, 0, 0.5]], "relaxed_in": "vdW-DF2", "starting_structure": "a calculated one from the Materials Project"}, "values": {"longitudinal_sound_speed_of_a_polycrystal_in_km/s": 5.56, "shear_sound_speed_of_a_polycrystal_in_km/s": 2.84, "Debye_mean_of_the_sound_speeds_in_km/s": 3.15, "highest_sound_speed_in_any_direction_in_km/s": 6.09, "lowest_sound_speed_in_any_direction_in_km/s": 2.45, "acoustic_impedance_of_a_polycrystal_in_MRayl": 44.7, "Debye_temperature_from_the_elastic_constants_in_K": 419, "least_lattice_thermal_conductivity_at_300_K_by_Cahill's_model_in_W/(m_K)": 1.08, "lattice_thermal_conductivity_at_300_K_by_Slack's_formula_in_W/(m_K)": null}, "notes_on_the_results": {"notes": ["Sound, from the elastic constants by VASP's vdW-DF2: in a polycrystal 5.56 km/s lengthwise and 2.84 in shear, from a bulk modulus of 162 GPa, a shear modulus of 65.0 GPa and a density of 8.04 g/cm³. Its acoustic impedance is 44.7 MRayl.", "The three waves' speeds in km/s are 5.48, 3.73 and 2.45 along a; 5.82, 2.45 and 2.45 along c. Over all directions they range from 2.45 to 6.09.", "Debye temperature: 419 K, from a mean speed of 3.15 km/s, which is over the single crystal's directions and weights the slowest waves most.", "Cahill's model gives 1.08 W/(m K) at 300 K for the conductivity that its lattice would have as a glass, which is roughly the least that it could have.", "In vdW-DF2 it is a metal, whose electrons carry and scatter heat, so Slack's estimate is left out."]}, "run_times": {"this_calculation": ["The learned potential PET-OMat, finite-difference Hessian to precondition DFT's relaxation, 4 runs (6 atoms): 4 to 5 s each on 4 vCPUs (AMD EPYC), summing to 18 s.", "VASP, vdW-DF2 relaxation in a fixed cell for the elastic constants, 4 runs (6 atoms, 19×19×19 k-mesh): from 19 min to 75 min (both of those: 3 steps) on 16 vCPUs, summing to 3.2 h.", "Together these used 51 vCPU-hours."]}}